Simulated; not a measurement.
{"formula": "GaCrS3", "space_group": "Pnma", "property": "magnetic ground state among collinear orders", "method": {"name": "r²SCAN", "program": "dft", "known_error": "On insulators without a U in our tests, it told rightly whether a magnet has a net moment or is an antiferromagnet in 124 of 135, missed measured ordered moments by 0.4 μB on average, and gave an order to 9 of 22 that really have none. Its competing phases and elements may have used one too. Put on one zero, their energies agreed within 0.13 meV per atom in nine of ten, but about one magnetic run in fifty ended in another state."}, "notes": ["The moments are spins alone, and a site's is that within a sphere whose radius is about 0.4 of its atom's shortest bond.", "A label such as S1 counts that element's sites, in the structure's order."], "caution": "Some of these results are doubtful; see the notes after them.", "values": {"magnetic_order": "antiferromagnetic", "kind_of_order_is_decided_in_this_method": true, "net_moment_μB_per_formula_unit": 0.0, "site_moments_μB": {"Cr": [2.78, -2.78], "S1": [0.06, -0.06], "S3": [0.06, -0.06]}, "list_of_orders": [{"order": "the ground state's order (spins opposed in none of the Cr–Cr pairs at 3.59 Å, none at 3.68 Å and all at 5.92 Å)", "energy_meV_per_magnetic_atom": -5.8}, {"order": "spins opposed in none of the Cr–Cr pairs at 3.59 Å, none at 3.68 Å and half at 5.92 Å", "energy_meV_per_magnetic_atom": -3.0}, {"order": "parallel spins", "energy_meV_per_magnetic_atom": 0}, {"order": "spins opposed in none of the Cr–Cr pairs at 3.59 Å, half at 3.68 Å and half at 5.92 Å", "energy_meV_per_magnetic_atom": 3.4}, {"order": "spins opposed in all of the Cr–Cr pairs at 3.59 Å, half at 3.68 Å and all at 5.92 Å", "energy_meV_per_magnetic_atom": 36}]}, "structure": {"cell": {"a": 9.783, "b": 3.586, "c": 11.881}, "sites": [["Ga", "4c", 0.2345, 0.25, 0.2042], ["Cr", "4c", 0.404, 0.25, 0.8903], ["S", "4c", 0.2615, 0.25, 0.3932], ["S", "4c", 0.4065, 0.25, 0.683], ["S", "4c", 0.4266, 0.25, 0.0953]], "relaxed_in": "r²SCAN", "starting_structure": "a calculated one from the Open Quantum Materials Database"}, "ground_state": {"method": "r²SCAN", "program": "dft", "energy_above_hull_meV_per_atom": 0}, "notes_on_the_results": {"notes": ["By their coarse meshes of k-points, the list's energies can be several meV off.", "Spins are parallel out to 3.68 Å, and opposed in all of the Cr–Cr pairs at 5.92 Å and in none at 6.27 Å. The spins form (001) layers 2.6 to 3.3 Å apart, two up and two down.", "This is the lowest state found from 11 collinear starts. The list's distances and energies, per Cr, are from rougher runs with fewer k-points, on the structure relaxed from parallel spins. With the full k-points, and relaxed only where that promised a gain, this state lies 5.7 meV per Cr below parallel spins. Relaxing this order promised next to no gain, so its structure is the one to which the parallel start relaxed. The list leaves out further states, from +8.5 up.", "Without a U, the gap in r²SCAN of a compound with moments on an open d shell can be several times too narrow."]}}